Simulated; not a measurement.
{"molecule": "CoCp(C2H4)", "what": "The cross section and rate for the ionisation of (cyclopentadienyl)(ethylene)cobalt by electrons, with its polarisability, in the gas", "formula": "C7H9Co", "ligands": {"Cp": "cyclopentadienyl", "C2H4": "ethylene"}, "about": "Each species is calculated as one molecule in vacuum, in its lowest form found. Molecules are chosen to fill series, and some have never been made.", "series": ["The ions of MCp(C2H4), in the gas", "The ions of CoCpL (L neutral), in the gas", "The ions of CoCp(C2H4)ₙ, in the gas"], "method": {"structure": "The lowest form found of the neutral, a triplet, from starts that the learned potential OrbMol-v2 proposed. It was relaxed in ωB97X-D3(BJ), in PySCF.", "cross_section": "The binary-encounter-Bethe (BEB) model of Kim and Rudd (Phys. Rev. A 50, 3954), a formula with no fitted constant, on the binding and kinetic energies of Hartree–Fock orbitals from PySCF 2.15.1. Those are in def2-TZVP. The level with the largest share (73%) of the orbital that ωB97X-D3(BJ)'s ion lacks is moved to ωB97M-V's vertical ionisation energy, as is any that lies above that, and the others keep Hartree–Fock's energies, which are often too deep. The rates depend strongly on those levels, so they're rougher than the peak. It's the total over all the ions that a collision gives, but leaves out excitation followed by autoionisation. Orbitals of like energies are listed together. Atoms beyond Ne have that basis uncontracted, and SBKJC core potentials, after Huo and Kim (Chem. Phys. Lett. 319, 576). Ionisation from those cores is left out.", "on_G₀W₀'s_levels": "The same sum, on ωB97X-D3(BJ)'s orbitals in that basis, with their binding energies from PySCF's G₀W₀ (density-fitted, by analytic continuation), and with no level moved. Each estimates a band of the photoelectron spectrum, without spin–orbit coupling, though beyond about 20 eV a real band often breaks up into satellites. Levels that DFT puts deeper than 40 eV only keep DFT's energies, and are marked so. A level's make-up is Löwdin's, in the free atoms' orbitals. Each spin has levels of its own, which only roughly stand for the ion's multiplets.", "dipole_and_polarisability": "ωB97M-V without its VV10 term, in PySCF, with all electrons in x2c-TZVPPall and diffuse functions. The polarisability is the electronic part alone, from the dipole in small static fields."}, "checks_against_measurements": ["On 1 measured peak cross section of a transition metal's compound, BEB on Hartree–Fock's levels is off by 0.30 Å² (2.0%), but that is too few to judge. BEB on G₀W₀'s levels is off by 9.7%.", "The rates, and the cross sections away from the peak, aren't checked.", "On 23 measured first photoelectron bands of transition metals' compounds (mostly closed shells), G₀W₀ is off by a mean of 0.25 eV (2.6%) and at most 0.7 eV, which passes the limit of 5% that was set beforehand. Their deeper levels aren't checked.", "On 16 measured polarisabilities (of hydrides, halides, three metallocenes and OsO4), ωB97M-V is off by a mean of 0.31 Å³ (3.6%), which passes the limit of 6% that was set beforehand, as do its trends. It had no case like this one, so this counts as unchecked."], "doubts": ["Some of these results are doubtful; see the notes after them."], "vertical_ionisation_energy_eV": {"ωB97M-V": 7.35, "PBE0-D3(BJ)": 7.28, "r²SCAN-D4": 7.35, "B2GP-PLYP-D3(BJ)": 7.29, "CCSD(T)": 7.41}, "Hartree–Fock_orbitals_[binding_eV,kinetic_eV,electrons]": [[7.5, 44.9, 1], [8.5, 36.0, 2], [9.1, 31.5, 2], [9.7, 28.2, 1], [12.3, 37.2, 1], [13.1, 29.6, 1], [13.4, 34.1, 1], [13.4, 165.6, 1], [13.9, 160.0, 1, "moved to the ionisation energy"], [14.3, 37.7, 3], [14.4, 58.2, 1], [14.5, 66.9, 1], [14.8, 37.4, 2], [14.9, 43.3, 1], [15.0, 35.0, 2], [15.2, 38.7, 1], [15.9, 51.2, 1], [16.0, 84.2, 1], [17.0, 36.9, 1], [17.1, 197.3, 1], [17.5, 125.3, 1], [17.9, 187.6, 1], [18.5, 208.9, 1], [18.8, 188.0, 1], [19.3, 30.1, 1], [19.5, 45.8, 1], [20.1, 36.1, 2], [20.2, 42.1, 2], [20.9, 51.7, 1], [21.8, 34.0, 1], [26.2, 41.9, 4], [27.2, 40.3, 1], [28.1, 39.1, 1], [32.0, 38.0, 2], [76.6, 113.7, 3], [86.1, 116.2, 3], [120.5, 60.0, 1], [128.5, 60.9, 1], [305.4, 435.9, 14]], "BEB_cross_section_Å²": {"8 eV": 0.0706, "10 eV": 0.81, "12 eV": 1.93, "15 eV": 3.67, "20 eV": 7.32, "30 eV": 12.9, "50 eV": 17.8, "70 eV": 19.0, "100 eV": 18.7, "200 eV": 15.3, "500 eV": 9.26, "1000 eV": 5.72}, "its_peak": {"eV": 78, "Å²": 19.0}, "BEB_rate_coefficient_for_Maxwellian_electrons_m³_per_s": {"kT = 2 eV": {"value": 9.9e-16, "with_the_methods'_highest_and_lowest_ionisation_energies": [9.8e-16, 9.9e-16]}, "kT = 3 eV": {"value": 5.8e-15, "with_the_methods'_highest_and_lowest_ionisation_energies": [5.8e-15, 5.8e-15]}, "kT = 5 eV": {"value": 3e-14, "with_the_methods'_highest_and_lowest_ionisation_energies": [3e-14, 3e-14]}, "kT = 10 eV": {"value": 1.4e-13, "with_the_methods'_highest_and_lowest_ionisation_energies": [1.4e-13, 1.4e-13]}}, "on_G₀W₀'s_levels": {"G₀W₀_levels_[binding_eV,kinetic_eV,electrons,make-up]": [[7.5, 77.9, 1, "68% C 2p, 29% Co 3d"], [7.6, 66.2, 1, "80% C 2p"], [7.8, 56.5, 1, "86% C 2p"], [8.1, 91.7, 1, "62% C 2p, 35% Co 3d"], [8.2, 168.3, 2, "79% Co 3d"], [8.8, 89.0, 1, "57% C 2p, 40% Co 3d"], [9.4, 134.6, 1, "56% Co 3d, 35% C 2p"], [9.6, 166.6, 1, "74% Co 3d, 24% C 2p"], [9.8, 161.3, 2, "72% Co 3d, 25% C 2p"], [10.5, 171.9, 1, "74% Co 3d"], [10.9, 36.9, 1, "90% C 2p"], [11.1, 126.3, 1, "51% Co 3d, 43% C 2p"], [12.8, 37.7, 4, "72% C 2p, 23% H 1s"], [12.8, 47.6, 1, "67% C 2p, 22% H 1s"], [13.0, 28.9, 1, "52% C 2p, 46% H 1s"], [13.3, 28.4, 2, "87% C 2p"], [13.4, 35.4, 2, "70% C 2p, 26% H 1s"], [13.5, 46.5, 2, "65% C 2p, 24% H 1s"], [14.7, 35.2, 1, "68% C 2p, 24% H 1s"], [14.7, 48.8, 1, "61% C 2p, 23% H 1s"], [16.0, 27.7, 2, "66% C 2p, 28% H 1s"], [17.2, 27.9, 2, "56% C 2p, 30% H 1s"], [17.7, 36.8, 4, "48% C 2p, 25% C 2s"], [19.4, 35.7, 2, "36% C 2s, 35% H 1s"], [22.1, 42.2, 4, "55% C 2s, 30% C 2p"], [24.2, 40.1, 2, "64% C 2s, 21% H 1s"], [26.6, 38.6, 2, "63% C 2s, 25% C 2p"], [66.6, 113.6, 3, "100% Co 3p", "DFT's"], [69.7, 114.8, 3, "100% Co 3p", "DFT's"], [104.7, 59.9, 1, "98% Co 3s", "DFT's"], [107.6, 60.3, 1, "98% Co 3s", "DFT's"], [279.5, 435.5, 14, "99% C 1s", "DFT's"]], "BEB_cross_section_Å²": {"8 eV": 0.0727, "10 eV": 0.813, "12 eV": 1.82, "15 eV": 3.99, "20 eV": 8.27, "30 eV": 14.8, "50 eV": 20.3, "70 eV": 21.7, "100 eV": 21.5, "200 eV": 17.8, "500 eV": 10.9, "1000 eV": 6.76}, "its_peak": {"eV": 80, "Å²": 21.8}, "BEB_rate_coefficient_for_Maxwellian_electrons_m³_per_s": {"kT = 2 eV": 1e-15, "kT = 3 eV": 6.2e-15, "kT = 5 eV": 3.3e-14, "kT = 10 eV": 1.6e-13}, "agreement": "Its first level, at 7.51 eV, is 2% above ωB97M-V's vertical ionisation energy. Its peak is 15% above that on Hartree–Fock's levels, and its rate at kT = 3 eV is 6% above theirs."}, "in_ωB97M-V": {"dipole_moment_D": 1.26, "mean_polarisability_Å³": 16.0}, "atoms_in_ωB97X-D3(BJ)_Å": "Co 0.000 0.000 0.000; C 1.102 -1.349 -1.347; C 0.081 -0.783 -2.162; C 0.273 0.624 -2.198; C 1.413 0.937 -1.405; C 1.939 -0.286 -0.882; H 1.241 -2.411 -1.141; H -0.719 -1.334 -2.657; H -0.354 1.343 -2.725; H 1.831 1.932 -1.252; H 2.847 -0.394 -0.288; C -1.576 0.944 0.791; C -1.766 -0.446 0.826; H -2.085 1.567 0.050; H -1.236 1.472 1.692; H -1.576 -1.001 1.754; H -2.427 -0.945 0.111", "notes_on_the_results": {"doubts": ["In the reference determinant of CCSD(T), CoCp(C2H4) is a mixture of spins (⟨S²⟩ is 2.24, against 2.00 for a pure triplet), which makes CCSD(T) and B2GP-PLYP-D3(BJ) less sure."]}, "run_times": ["ωB97X-D3(BJ) relaxations of a neutral species, with its vibrations, and its single points in four functionals and with spin–orbit coupling, and its ions at that structure, its Hartree–Fock orbitals and its dipole in small fields, in PySCF (17 atoms): 2,370 s on 8 vCPUs (AMD EPYC).", "ωB97X-D3(BJ) single points of a neutral and its cation, with the neutral's Hartree–Fock orbitals and G0W0 levels, in PySCF (17 atoms): 908 s on 8 vCPUs (AMD EPYC)."]}